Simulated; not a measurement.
{"formula": "WRuB", "space_group": "C2/m", "property": "Bader charges", "method": {"name": "r²SCAN, with Bader's analysis of the density", "program": "our DFT code", "known_error": "In our tests on over 100 crystals, our DFT code's and VASP's mean charges of an element differed by 0.01 e in the median, and by about 0.3 e at most, in perchlorates, where our DFT code's match a calculation with all the electrons."}, "notes": ["A Bader charge is not an oxidation state: in a salt it's usually smaller, and in an alloy it also counts how the atoms share the space.", "Our own script averages the atoms' charges, and gives any maximum of the density on a bond between two like atoms of a non-metal or metalloid to those atoms.", "Electrons between the atoms, as in an electride, count as an atom's unless the density has a maximum there.", "The values leave out spin–orbit coupling."], "values": {"mean_charges_e": {"W": 0.89, "Ru": -0.33, "B": -0.56}, "mean_basin_volumes_Å3": {"W": 13.2, "Ru": 14.4, "B": 7.0}}, "structure": {"cell": {"a": 10.699, "b": 2.907, "c": 4.547, "beta": 101.23}, "sites": [["W", "4i", 0.1452, 0, 0.3232], ["Ru", "4i", 0.424, 0, 0.2186], ["B", "4i", 0.2328, 0, 0.8848]], "relaxed_in": "r²SCAN", "starting_structure": "a calculated one from the Alexandria database"}, "ground_state": {"method": "r²SCAN", "program": "our DFT code", "energy_above_hull_meV_per_atom": 32, "magnetic_order": "none"}, "run_times": {"this_property": ["Our DFT code, r²SCAN single point with Bader charges (6 atoms, 1,440 k-points): 58 s on 4 vCPUs (Intel Xeon)."]}}